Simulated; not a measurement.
{"material": "amorphous Ge₄₀As₂₁Te₃₉", "nominal_atomic_percent": {"As": 21.0, "Ge": 40.0, "Te": 39.0}, "how_its_cells_were_made": "A learned potential (a NEP) cooled 6 melts of about 100 atoms (starting temperature 1200 K) at 0.7 K/ps, under 0.3 GPa, and another, PET-MAD, annealed them. VASP, in r²SCAN+rVV10 without spin, then relaxed each glass's atoms and volume at 0 K. The melts were cooled under a load, which was chosen to bring six trial glasses near their measured densities. So fast a quench leaves more disorder than a real glass has, and the composition may really crystallise or unmix.", "cell": "Number 2 of 6. One cell's values scatter about the glass's.", "atoms_in_the_cell": {"As": 22, "Ge": 41, "Te": 40}, "structure": {"method": "A learned potential's quench, last relaxed in r²SCAN+rVV10 by our DFT code.", "cubic_cell_side_angstrom": 14.535, "positions_angstrom": {"As": [[12.9, 5.84, 6.2], [3.69, 5.56, 9.37], [4.35, 7.78, 10.25], [10.51, 8.55, 2.66], [8.22, 14.06, 10.53], [11.09, 10.83, 8.1], [14.49, 9.35, 3.9], [0.56, 8.27, 8.6], [11.66, 12.99, 5.59], [13.13, 11.36, 6.83], [14.52, 14.47, 0.71], [10.82, 13.26, 7.97], [13.57, 3.77, 1.1], [11.68, 6.43, 2.49], [0.97, 6.23, 12.0], [2.29, 9.54, 7.41], [0.08, 5.2, 4.57], [1.36, 4.56, 1.16], [2.2, 6.12, 5.45], [5.5, 5.07, 7.74], [13.06, 9.13, 5.87], [1.07, 6.98, 1.19]], "Ge": [[1.52, 11.8, 6.47], [3.89, 13.41, 3.38], [10.98, 3.95, 9.47], [14.0, 7.08, 3.08], [1.88, 12.53, 11.6], [9.99, 3.27, 4.47], [1.14, 1.1, 6.19], [8.02, 1.89, 10.1], [5.07, 1.37, 7.6], [1.94, 8.16, 10.7], [12.56, 2.32, 4.12], [8.7, 9.67, 10.19], [3.79, 1.2, 14.31], [2.07, 4.44, 13.35], [13.44, 9.52, 12.79], [8.19, 7.5, 2.61], [13.71, 4.59, 11.12], [7.76, 8.54, 13.4], [6.74, 0.86, 1.85], [1.99, 13.93, 13.87], [10.74, 9.22, 5.01], [13.55, 1.85, 14.07], [4.98, 10.65, 8.75], [14.13, 7.26, 13.78], [6.52, 3.92, 1.73], [13.03, 13.07, 13.86], [3.79, 13.87, 8.15], [6.51, 6.49, 4.26], [7.25, 6.2, 12.53], [5.71, 12.11, 0.27], [1.98, 8.59, 5.13], [12.76, 3.87, 7.63], [10.35, 6.01, 11.1], [11.21, 10.32, 10.58], [10.69, 13.75, 10.83], [4.08, 8.29, 1.38], [8.35, 13.29, 8.19], [1.75, 6.2, 7.89], [11.05, 2.06, 13.17], [10.93, 5.6, 4.74], [10.43, 10.48, 0.89]], "Te": [[12.11, 7.75, 10.03], [12.37, 5.25, 13.76], [3.96, 3.35, 6.32], [0.75, 2.51, 12.17], [7.07, 10.65, 12.03], [0.61, 1.86, 3.39], [10.4, 8.59, 13.54], [6.14, 0.11, 13.75], [7.62, 10.68, 7.93], [6.67, 12.78, 2.71], [1.76, 9.88, 12.71], [4.57, 5.82, 2.56], [4.36, 12.06, 6.36], [13.78, 12.74, 11.39], [4.03, 1.47, 2.42], [10.04, 2.75, 1.77], [8.44, 3.21, 12.24], [0.65, 3.94, 8.66], [3.0, 12.2, 1.07], [7.27, 3.97, 4.42], [4.01, 9.6, 3.81], [12.97, 1.38, 6.64], [0.84, 13.68, 4.29], [6.79, 9.32, 1.26], [4.65, 7.0, 12.73], [8.01, 7.02, 9.94], [13.17, 10.79, 0.75], [4.95, 12.93, 10.23], [9.44, 7.27, 6.17], [10.47, 13.93, 13.66], [5.46, 2.35, 9.95], [1.19, 13.66, 8.42], [11.23, 0.4, 2.84], [9.14, 2.88, 7.92], [11.98, 1.67, 10.57], [9.75, 11.56, 4.58], [7.15, 0.26, 6.37], [4.52, 3.63, 13.36], [5.26, 7.35, 6.43], [8.52, 5.58, 0.88]]}}, "density": {"method": "The volume that VASP's r²SCAN+rVV10 gave after the learned potential's quench.", "known_error": "It was about 4% under the measured density in 32 chalcogenide glasses and films.", "g_per_cm3": 5.26}, "thermal_conductivity": {"method": "Calculated by the harmonic theory of Allen and Feldman, in r²SCAN+rVV10 without spin, by our plane-wave PAW DFT code. That relaxed the cell's atoms again at its volume, to 0.003 eV/Å, and found its force constants by perturbation theory, at 300 eV and Γ. They were interpolated to 4×4×4 wavevectors. The long-ranged forces of the Born charges are left out in this cell, where the filled and empty levels at that k-point, which may be a defect's, lie within 0.5 eV, and the levels there are smeared by 0.05 eV. A mode's diffusivity sums its couplings to the others by the heat flux, and we gave that sum's delta function a Gaussian's standard deviation of 0.36 meV, which is four spacings of the lower half of the modes. The modes have Bose–Einstein statistics, and the structure is frozen at every temperature. Anharmonicity, the long free paths of sound waves, any electrons' heat and a film's interfaces are left out.", "known_error": "It usually reads low, and it failed its check on changes. For about 35 chalcogenide glasses and films at room temperature, it gave a median of about 0.75 of the measured value, and 0.6 to 1.15 for eight in ten. Most bulk selenides read about 0.7, as did Ge₂Sb₂Te₅, the best-measured film, while one laboratory's films and two Te-rich glasses mostly read high. It followed the changes among bulk Ge–Ga–Se glasses, but among like tellurides it did worse than assuming none. Other temperatures are unchecked, and many such glasses soften or crystallise below 600 K.", "at_300_k_w_per_m_k": 0.149, "along_x_y_and_z_at_300_k_w_per_m_k": [0.154, 0.156, 0.139], "by_temperature_w_per_m_k": {"100 K": 0.137, "150 K": 0.144, "200 K": 0.147, "250 K": 0.149, "300 K": 0.149, "400 K": 0.15, "500 K": 0.151, "600 K": 0.151}}, "run_times": ["r²SCAN+rVV10 relaxation, perturbation theory and Allen–Feldman sums in our DFT code (103 atoms): 1,236 s on 16 vCPUs (AMD EPYC)."]}